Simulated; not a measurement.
{"formula": "BaBi3", "space_group": "C2/m", "property": "plasma frequency and Fermi velocity", "method": {"name": "r²SCAN+rVV10", "program": "The DFT code and BoltzTraP2 26.3.1", "known_error": "In our tests on 28 metals, its plasma frequencies missed the measured ones by 13% in the median and were mostly too high, most of all in the magnets Fe and FeSn, at 1.7 and 2.6 times the measured."}, "notes": ["BoltzTraP2 interpolated the bands from 533 irreducible k-points. The sums over the Fermi surface are at 300 K, without spin–orbit coupling. The plasma frequency is Drude's, unscreened. All electrons are taken to have one mean free path λ, which isn't calculated. Correlations that make electrons heavier are left out."], "caution": "The crystal's structure or ground state is in some doubt; see the notes after the results.", "values": {"plasma_frequency_eV": 2.56, "rms_fermi_velocity_1e5_m_per_s": 6.61, "resistivity_times_mean_free_path_1e-16_ohm_m2": 52.5, "lowest_plasma_frequency_eV": 1.65, "highest_plasma_frequency_eV": 3.42, "resistivity_times_mean_free_path_along_best_axis_1e-16_ohm_m2": 31.9, "resistivity_times_mean_free_path_along_worst_axis_1e-16_ohm_m2": 107}, "structure": {"cell": {"a": 11.123, "b": 8.667, "c": 6.686, "beta": 112.42}, "sites": [["Ba", "4i", 0.1644, 0, 0.3098], ["Bi", "4i", 0.4778, 0, 0.7637], ["Bi", "8j", 0.1388, 0.2101, 0.7884]], "relaxed_in": "r²SCAN+rVV10", "starting_structure": "a calculated one from the Alexandria database"}, "ground_state": {"method": "r²SCAN+rVV10", "program": "dft", "energy_above_hull_meV_per_atom": 20, "magnetic_order": "none"}, "notes_on_the_results": {"notes": ["The plasma frequency is 3.42 eV along b, 2.28 at 17° from the normal to the bc plane and 1.65 at 17° from c, with a root mean square of 2.56. On their own k-mesh, these sums have 0.21 states per eV and atom at the Fermi level.", "The resistivity times λ is 31.9 × 10⁻¹⁶ Ω m² along b, 61.0 at 19° from the normal to the bc plane and 107 at 19° from c, with a harmonic mean of 52.5.", "The remaining notes are on the crystal's structure and ground state.", "Learned potentials relaxed some other structures of this formula and put them higher, and DFT didn't calculate them, so one may still be lower."]}, "run_times": {"this_property": ["r²SCAN+rVV10 single point with band energies, 5 runs (8 atoms, 175 k-points): from 9 s (bands at 201 k-points) to 21 s (bands at 320 k-points) on 16 vCPUs (AMD EPYC), summing to 83 s.", "BoltzTraP2, band interpolation and Boltzmann transport, 3 runs (8 atoms, 3 bands): from 3 s (84 irreducible k-points) to 5 s (533 irreducible k-points) on 4 vCPUs (AMD EPYC), summing to 11 s.", "Together these used 23 vCPU-minutes."]}}